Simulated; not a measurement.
{"formula": "BiAuS2", "space_group": "P1", "property": "Bader charges", "method": {"name": "r²SCAN+rVV10, with Bader's analysis of the density", "program": "our DFT code", "known_error": "In our tests on over 100 crystals, our DFT code's and VASP's mean charges of an element differed by 0.01 e in the median, and by about 0.3 e at most, in perchlorates, where our DFT code's match a calculation with all the electrons."}, "notes": ["Sites are numbered by element in the order of the structure's list, and are given only where an element's atoms differ by 0.05 e or more.", "A Bader charge is not an oxidation state: in a salt it's usually smaller, and in an alloy it also counts how the atoms share the space.", "Our own script averages the atoms' charges, and gives any maximum of the density on a bond between two like atoms of a non-metal or metalloid to those atoms.", "The values leave out spin–orbit coupling.", "The remaining notes are on the crystal's structure and ground state.", "Without spin–orbit coupling, the gap in r²SCAN+rVV10 of a compound of Pb, Bi or Po can be far wider than the real one, as it is in PbTe and Bi₂Te₃.", "With spin–orbit coupling a gap in r²SCAN+rVV10 is usually too narrow, so it needn't be nearer the real one than the gap without."], "caution": "The crystal's structure or ground state is in some doubt; see the notes after the results.", "values": {"mean_charges_e": {"Bi": 1.27, "Au": 0.14, "S": -0.71}, "charges_of_unlike_sites_e": {"S1": -0.68, "S2": -0.8, "S3": -0.72, "S4": -0.63}, "mean_basin_volumes_Å3": {"Bi": 23.4, "Au": 24.9, "S": 25.3}}, "structure": {"cell": {"a": 4.397, "b": 6.81, "c": 7.212, "alpha": 90.62, "beta": 102.84, "gamma": 109.17}, "sites": [["Bi", "1a", 0, 0, 0], ["Bi", "1a", 0.5052, 0.0419, 0.5118], ["Au", "1a", 0.272, 0.5197, 0.7859], ["Au", "1a", 0.5815, 0.5241, 0.4541], ["S", "1a", 0.1165, 0.2322, 0.335], ["S", "1a", 0.352, 0.8, 0.1942], ["S", "1a", 0.4972, 0.2724, 0.9032], ["S", "1a", 1.0399, 0.7636, 0.6566]], "relaxed_in": "r²SCAN+rVV10", "starting_structure": "a calculated one from the Alexandria database"}, "ground_state": {"method": "r²SCAN+rVV10", "program": "our DFT code", "energy_above_hull_meV_per_atom": 83, "magnetic_order": "none"}, "notes_on_the_results": {"notes": ["The remaining notes are on the crystal's structure and ground state.", "Another structure of this formula, one built by analogy with a form of AgBiS₂, in space group P3_221, lies 28 meV per atom below the crystal."]}, "run_times": {"this_property": ["Our DFT code, r²SCAN+rVV10 single point with Bader charges (8 atoms, 216 k-points): 30 s on 16 vCPUs (Intel Xeon)."]}}